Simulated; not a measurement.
{"series": "Responses to fields and strains: GaN with 8 Mg on cation sites and 8 Ti on cation sites, in a cell of 48 formula units, as a film", "what_changes": "the strain", "about": "These values are gathered from the members' own records, and the series may have further members that aren't given here. A pair of members is compared in the methods that have both. The methods disagree on it if two put it in opposite orders, each by more than any stated margin, and it's otherwise too close to tell if one is within that margin. Signs are counted likewise. A percentage is null where the mean size is within the margin. Agreement between methods doesn't show that they're right.", "quantities": [{"quantity": "the wurtzite phase's static permittivity along c", "methods_and_checks": ["DFT, for one domain at 0 K, from structures that the learned potential PET-MAD proposed. Each functional has its own relaxations. Against measurements, the static permittivity of stress-free cells in r²SCAN+rVV10 had errors of +0 to +1% (2 values) in GaN."], "members": [{"member": "-2%", "r²SCAN+rVV10": 11.88, "r²SCAN": 11.99, "PBEsol": 12.74, "LDA": 12.33}, {"member": "0%", "r²SCAN+rVV10": 12.48, "r²SCAN": 12.58, "PBEsol": 13.41, "LDA": 12.98}, {"member": "2%", "r²SCAN+rVV10": 13.26, "r²SCAN": 13.32, "PBEsol": 14.29, "LDA": 13.86}], "agreement": {"margin": 0.05, "all methods": {"on_each_member's_sign": {"agree": 3, "disagree": 0}, "on_each_pair's_order": {"agree": 3, "disagree": 0}}, "r²SCAN against r²SCAN+rVV10": {"on_each_member's_sign": {"agree": 3, "disagree": 0}, "on_each_pair's_order": {"agree": 3, "disagree": 0}, "mean_difference": 0.09, "mean_absolute_difference_as_percent_of_the_mean_size": 0.7, "mean_absolute_difference_in_changes_between_members_as_percent_of_their_mean_size": 3.6}, "PBEsol against r²SCAN+rVV10": {"on_each_member's_sign": {"agree": 3, "disagree": 0}, "on_each_pair's_order": {"agree": 3, "disagree": 0}, "mean_difference": 0.94, "mean_absolute_difference_as_percent_of_the_mean_size": 7.5, "mean_absolute_difference_in_changes_between_members_as_percent_of_their_mean_size": 12.3}, "LDA against r²SCAN+rVV10": {"on_each_member's_sign": {"agree": 3, "disagree": 0}, "on_each_pair's_order": {"agree": 3, "disagree": 0}, "mean_difference": 0.517, "mean_absolute_difference_as_percent_of_the_mean_size": 4.1, "mean_absolute_difference_in_changes_between_members_as_percent_of_their_mean_size": 10.9}}}, {"quantity": "the wurtzite phase's e33, in C/m²", "methods_and_checks": ["DFT, for one domain at 0 K, from structures that the learned potential PET-MAD proposed. Each functional has its own relaxations. This quantity wasn't checked against measurements in GaN."], "members": [{"member": "-2%", "r²SCAN+rVV10": 0.74, "r²SCAN": 0.67, "PBEsol": 0.72, "LDA": 0.8}, {"member": "0%", "r²SCAN+rVV10": 1.15, "r²SCAN": 1.07, "PBEsol": 1.14, "LDA": 1.23}, {"member": "2%", "r²SCAN+rVV10": 1.64, "r²SCAN": 1.54, "PBEsol": 1.63, "LDA": 1.73}], "agreement": {"margin": 0.015, "all methods": {"on_each_member's_sign": {"agree": 3, "disagree": 0}, "on_each_pair's_order": {"agree": 3, "disagree": 0}}, "r²SCAN against r²SCAN+rVV10": {"on_each_member's_sign": {"agree": 3, "disagree": 0}, "on_each_pair's_order": {"agree": 3, "disagree": 0}, "mean_difference": -0.0833, "mean_absolute_difference_as_percent_of_the_mean_size": 7.1, "mean_absolute_difference_in_changes_between_members_as_percent_of_their_mean_size": 3.3}, "PBEsol against r²SCAN+rVV10": {"on_each_member's_sign": {"agree": 3, "disagree": 0}, "on_each_pair's_order": {"agree": 3, "disagree": 0}, "mean_difference": -0.0133, "mean_absolute_difference_as_percent_of_the_mean_size": 1.1, "mean_absolute_difference_in_changes_between_members_as_percent_of_their_mean_size": 1.1}, "LDA against r²SCAN+rVV10": {"on_each_member's_sign": {"agree": 3, "disagree": 0}, "on_each_pair's_order": {"agree": 3, "disagree": 0}, "mean_difference": 0.0767, "mean_absolute_difference_as_percent_of_the_mean_size": 6.5, "mean_absolute_difference_in_changes_between_members_as_percent_of_their_mean_size": 3.3}}}, {"quantity": "the wurtzite phase's d33 with its plane clamped, in pm/V", "methods_and_checks": ["DFT, for one domain at 0 K, from structures that the learned potential PET-MAD proposed. Each functional has its own relaxations. This quantity wasn't checked against measurements in GaN."], "members": [{"member": "-2%", "r²SCAN+rVV10": 2.18, "r²SCAN": 1.99, "PBEsol": 2.28, "LDA": 2.37}, {"member": "0%", "r²SCAN+rVV10": 3.96, "r²SCAN": 3.71, "PBEsol": 4.17, "LDA": 4.24}, {"member": "2%", "r²SCAN+rVV10": 6.67, "r²SCAN": 6.26, "PBEsol": 7.06, "LDA": 7.15}], "agreement": {"margin": 0.05, "all methods": {"on_each_member's_sign": {"agree": 3, "disagree": 0}, "on_each_pair's_order": {"agree": 3, "disagree": 0}}, "r²SCAN against r²SCAN+rVV10": {"on_each_member's_sign": {"agree": 3, "disagree": 0}, "on_each_pair's_order": {"agree": 3, "disagree": 0}, "mean_difference": -0.283, "mean_absolute_difference_as_percent_of_the_mean_size": 6.6, "mean_absolute_difference_in_changes_between_members_as_percent_of_their_mean_size": 4.9}, "PBEsol against r²SCAN+rVV10": {"on_each_member's_sign": {"agree": 3, "disagree": 0}, "on_each_pair's_order": {"agree": 3, "disagree": 0}, "mean_difference": 0.233, "mean_absolute_difference_as_percent_of_the_mean_size": 5.5, "mean_absolute_difference_in_changes_between_members_as_percent_of_their_mean_size": 6.5}, "LDA against r²SCAN+rVV10": {"on_each_member's_sign": {"agree": 3, "disagree": 0}, "on_each_pair's_order": {"agree": 3, "disagree": 0}, "mean_difference": 0.317, "mean_absolute_difference_as_percent_of_the_mean_size": 7.4, "mean_absolute_difference_in_changes_between_members_as_percent_of_their_mean_size": 6.5}}}, {"quantity": "the wurtzite phase's thickness coupling kt², in %", "methods_and_checks": ["DFT, for one domain at 0 K, from structures that the learned potential PET-MAD proposed. Each functional has its own relaxations. This quantity wasn't checked against measurements in GaN."], "members": [{"member": "-2%", "r²SCAN+rVV10": 1.5, "r²SCAN": 1.2, "PBEsol": 1.4, "LDA": 1.7}, {"member": "0%", "r²SCAN+rVV10": 4.0, "r²SCAN": 3.5, "PBEsol": 3.9, "LDA": 4.3}, {"member": "2%", "r²SCAN+rVV10": 8.5, "r²SCAN": 7.6, "PBEsol": 8.3, "LDA": 9.2}], "agreement": {"margin": 0.15, "all methods": {"on_each_member's_sign": {"agree": 3, "disagree": 0}, "on_each_pair's_order": {"agree": 3, "disagree": 0}}, "r²SCAN against r²SCAN+rVV10": {"on_each_member's_sign": {"agree": 3, "disagree": 0}, "on_each_pair's_order": {"agree": 3, "disagree": 0}, "mean_difference": -0.567, "mean_absolute_difference_as_percent_of_the_mean_size": 12.1, "mean_absolute_difference_in_changes_between_members_as_percent_of_their_mean_size": 8.6}, "PBEsol against r²SCAN+rVV10": {"on_each_member's_sign": {"agree": 3, "disagree": 0}, "on_each_pair's_order": {"agree": 3, "disagree": 0}, "mean_difference": -0.133, "mean_absolute_difference_as_percent_of_the_mean_size": 2.9, "mean_absolute_difference_in_changes_between_members_as_percent_of_their_mean_size": 1.4}, "LDA against r²SCAN+rVV10": {"on_each_member's_sign": {"agree": 3, "disagree": 0}, "on_each_pair's_order": {"agree": 3, "disagree": 0}, "mean_difference": 0.4, "mean_absolute_difference_as_percent_of_the_mean_size": 8.6, "mean_absolute_difference_in_changes_between_members_as_percent_of_their_mean_size": 7.1}}}, {"quantity": "the wurtzite phase's C33, in GPa", "methods_and_checks": ["DFT, for one domain at 0 K, from structures that the learned potential PET-MAD proposed. Each functional has its own relaxations. Against measurements, the stiffness of stress-free cells in r²SCAN+rVV10 had errors of −2 to +5% (5 values) in GaN."], "members": [{"member": "-2%", "r²SCAN+rVV10": 337.0, "r²SCAN": 334.0, "PBEsol": 318.0, "LDA": 338.0}, {"member": "0%", "r²SCAN+rVV10": 291.0, "r²SCAN": 290.0, "PBEsol": 274.0, "LDA": 290.0}, {"member": "2%", "r²SCAN+rVV10": 245.0, "r²SCAN": 246.0, "PBEsol": 230.0, "LDA": 243.0}], "agreement": {"margin": 1.5, "all methods": {"on_each_member's_sign": {"agree": 3, "disagree": 0}, "on_each_pair's_order": {"agree": 3, "disagree": 0}}, "r²SCAN against r²SCAN+rVV10": {"on_each_member's_sign": {"agree": 3, "disagree": 0}, "on_each_pair's_order": {"agree": 3, "disagree": 0}, "mean_difference": -1.0, "mean_absolute_difference_as_percent_of_the_mean_size": 0.6, "mean_absolute_difference_in_changes_between_members_as_percent_of_their_mean_size": 4.3}, "PBEsol against r²SCAN+rVV10": {"on_each_member's_sign": {"agree": 3, "disagree": 0}, "on_each_pair's_order": {"agree": 3, "disagree": 0}, "mean_difference": -17.0, "mean_absolute_difference_as_percent_of_the_mean_size": 5.8, "mean_absolute_difference_in_changes_between_members_as_percent_of_their_mean_size": 4.3}, "LDA against r²SCAN+rVV10": {"on_each_member's_sign": {"agree": 3, "disagree": 0}, "on_each_pair's_order": {"agree": 3, "disagree": 0}, "mean_difference": -0.667, "mean_absolute_difference_as_percent_of_the_mean_size": 0.5, "mean_absolute_difference_in_changes_between_members_as_percent_of_their_mean_size": 3.3}}}]}